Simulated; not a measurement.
{"formula": "BaCaAuSb", "space_group": "F-43m", "property": "large polarons", "method": {"name": "r²SCAN+rVV10, by Fröhlich's model and Feynman's solution of it, from the band masses, the Born charges and the vibrations at Γ, with the response to a field in r²SCAN", "program": "dft", "known_error": "In our tests on six simple semiconductors and halides, the electrons' coupling lay within 20% of the value that follows from measurements in five (listed by Devreese, arXiv:cond-mat/0004497) and was half of it in CuCl (whose measured phonon we took from memory), and holes, edges of d or f bands and compounds of Pb, Bi or Po weren't tested."}, "notes": ["Spin–orbit coupling is left out. Where an edge is made of the levels of Au or Sb, other than s levels, it can change that carrier's mass severalfold, and the other values change with the mass.", "Masses are in electron masses, at the polar phonons' energy from each band edge, and α is the Fröhlich coupling. The model leaves out short-range forces, which can trap a carrier whatever its α.", "Here k is in the reciprocal vectors of the cell that is given.", "The remaining notes are on the crystal's structure and ground state.", "Without spin–orbit coupling, a narrow gap in r²SCAN+rVV10 of a compound of Sb, Te, Hg or Tl can be too wide as well as too narrow."], "caution": "Some of these results are doubtful; see the notes after them.", "structure": {"cell": {"a": 7.86}, "sites": [["Ba", "4a", 0, 0, 0], ["Ca", "4b", 0.5, 0.5, 0.5], ["Au", "4c", 0.25, 0.25, 0.25], ["Sb", "4d", 0.75, 0.75, 0.75]], "relaxed_in": "r²SCAN+rVV10", "starting_structure": "a calculated one from the Alexandria database"}, "values": {"electron_frohlich_coupling": 0.298, "electron_polaron_binding_meV": 5.3, "electron_polaron_mass_m_e": 0.18, "hole_frohlich_coupling": 0.352, "hole_polaron_binding_meV": 6.3, "hole_polaron_mass_m_e": 0.28, "mean_longitudinal_polar_phonon_meV": 18}, "ground_state": {"method": "r²SCAN+rVV10", "program": "dft", "energy_above_hull_meV_per_atom": 87, "magnetic_order": "none"}, "notes_on_the_results": {"notes": ["ε∞ is 19.25 and ε₀ is 32.8, and 1/ε∞ − 1/ε₀, as a mean over directions, is 0.0215. The longitudinal polar modes that screen most lie between 16 and 19 meV.", "Electrons, at a point near k = (0.4, 0, 0): the conductivity mass is 0.17, and α uses ⟨√m⟩² = 0.25. Summed over the polar modes, α is 0.30, and with a mean phonon of 18 meV the length √(ħ/2mω) is 29.4 Å. The polaron is bound by 5.3 meV, and its mass is 0.18. With the band's anisotropy, the coupling is taken to add to the polaron's mass as α = 0.43 would in a round band. By direction and band, the masses run from about 0.066 to 0.69 or more, so one mass stands for them only roughly.", "Holes, at L: the conductivity mass is 0.25, and α uses ⟨√m⟩² = 0.34. Summed over the polar modes, α is 0.35, and with a mean phonon of 18 meV the length √(ħ/2mω) is 24.9 Å. The polaron is bound by 6.3 meV, and its mass is 0.28. With the band's anisotropy, the coupling is taken to add to the polaron's mass as α = 0.55 would in a round band. By direction and band, the masses run from about 0.15 to 9.1 or more, so one mass stands for them only roughly.", "With so narrow a calculated gap, ε∞ and a light band's mass can be far off, and the polarons' values with them."]}, "run_times": {"this_property": ["r²SCAN+rVV10 finite-difference Γ-point phonons with their ground state (4 atoms, 6×6×6 k-mesh): 47 s on 4 vCPUs (Intel Xeon).", "r²SCAN DFPT permittivity and Born charges with their ground state (4 atoms, 6×6×6 k-mesh, 14×14×14 k-mesh for the density and further k-points of its own for the field's response): 4.2 min on 4 vCPUs (Intel Xeon).", "r²SCAN+rVV10 single point with band energies, 4 runs (4 atoms, 6×6×6 k-mesh): from 6 s (bands at 1 k-point) to 12 s (bands at 50 k-points) on 4 vCPUs (Intel Xeon), summing to 36 s.", "Together these used 22 vCPU-minutes."]}}